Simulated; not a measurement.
{"formula": "La3Sn", "space_group": "Pm-3m", "property": "surface energy and work function", "of": {"face": "(1 1 1)", "termination": "La3Sn, with La3Sn at 2.91 Å beneath it as cut"}, "method": {"name": "r²SCAN on a slab", "program": "dft", "known_error": "In our r²SCAN tests on four faces of Fe and Ni, work functions were 0.25 to 1.0 eV too low, and Fe's mean surface energy matched measurement; other magnets' are untested."}, "notes": ["The slab was started in the crystal's magnetic order, and no other was tried at the face.", "The surface stress is rough: in our test on one face of a metal, it went from 0.8 to 1.9 N/m with the mesh and the thickness.", "The cut breaks 13.6 La–La (3.57 Å) and 13.6 La–Sn (3.57 Å) bonds per nm², for the two new faces together.", "The slab is bare and stoichiometric. A learned potential (PET-OMat) chose its cut and starting positions, from which r²SCAN relaxed it. A reconstruction may have been missed, and no other thickness was tried.", "The values leave out spin–orbit coupling."], "caution": "The crystal's structure or ground state is in some doubt; see the notes after the results.", "values": {"surface_energy_J_per_m2": 0.79, "work_function_eV": 3.11, "tensile_surface_stress_averaged_over_directions_N_per_m": 0.8, "outer_atoms_move_out_from_slab_middle_A": {"Sn": -0.1, "La": 0.01}}, "structure": {"cell": {"a": 5.047}, "sites": [["La", "3c", 0, 0.5, 0.5], ["Sn", "1a", 0, 0, 0]], "relaxed_in": "r²SCAN", "starting_structure": "a calculated one from the Materials Project", "slab": {"atoms": 16, "thickness_A": 11.7, "surface_cell": {"a": 7.14, "b": 7.14, "gamma": 60.0}}}, "ground_state": {"method": "r²SCAN", "program": "dft", "energy_above_hull_meV_per_atom": 0, "magnetic_order": "ferromagnetic", "kind_of_order_is_decided_in_this_method": false}, "notes_on_the_results": {"notes": ["The remaining notes are on the crystal's structure and ground state.", "Learned potentials relaxed some other structures of this formula and put them higher, and DFT didn't calculate them, so one may still be lower.", "The magnetic order is undecided, since the lowest states are too close to rank with confidence. DFT often gives a metal weak moments that the real one lacks, so this one's may not be real."]}, "run_times": {"this_property": ["The learned potential PET-OMat, first guess at the structure, which DFT may not use (4 atoms): 10 s on 4 vCPUs (AMD EPYC).", "The learned potential PET-OMat, screening and relaxations of candidate slabs, 3 runs (at most 96 atoms): from 21 s (1 face) to 52 s (9 faces) on 16 vCPUs, summing to 97 s.", "r²SCAN relaxation in a fixed cell, 5 runs (spin-polarised, cell with vacuum): from 80 s (16 atoms, 36 k-points, 4 steps) to 8.1 min (24 atoms, 24 k-points, 8 steps) on 16 vCPUs (AMD EPYC), summing to 18 min.", "r²SCAN single point, 7 runs (spin-polarised): from 51 s (16 atoms, 64 k-points, cell with vacuum) to 4.7 min (24 atoms, 48 k-points, cell with vacuum) on 16 vCPUs (AMD EPYC), summing to 17 min.", "r²SCAN single point, 4 runs (4 atoms, spin-polarised): from 45 s (1,573 k-points) to 2.4 min (1,472 k-points) on 4 vCPUs (AMD EPYC), summing to 7.3 min.", "Together these used 10 vCPU-hours.", "These runs were for 5 cuts of its faces together."]}}